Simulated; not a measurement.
{"formula": "Y4PtPTe2", "space_group": "P2/m", "property": "plasma frequency and Fermi velocity", "method": {"name": "r²SCAN+rVV10", "program": "The DFT code and BoltzTraP2 26.3.1", "known_error": "In our tests on 28 metals, its plasma frequencies missed the measured ones by 13% in the median and were mostly too high, most of all in the magnets Fe and FeSn, at 1.7 and 2.6 times the measured."}, "notes": ["BoltzTraP2 interpolated the bands from 2006 irreducible k-points. The sums over the Fermi surface are at 300 K, without spin–orbit coupling. The plasma frequency is Drude's, unscreened. All electrons are taken to have one mean free path λ, which isn't calculated. Correlations that make electrons heavier are left out."], "values": {"plasma_frequency_eV": 2.64, "rms_fermi_velocity_1e5_m_per_s": 3.53, "resistivity_times_mean_free_path_1e-16_ohm_m2": 26.5, "lowest_plasma_frequency_eV": 2.22, "highest_plasma_frequency_eV": 2.91, "resistivity_times_mean_free_path_along_best_axis_1e-16_ohm_m2": 22.1, "resistivity_times_mean_free_path_along_worst_axis_1e-16_ohm_m2": 35.7}, "structure": {"cell": {"a": 7.298, "b": 4.123, "c": 7.416, "beta": 109.01}, "sites": [["Y", "2m", 0.2651, 0, 0.7848], ["Y", "2n", 0.2343, 0.5, 0.2093], ["Pt", "1a", 0, 0, 0], ["P", "1e", 0.5, 0.5, 0], ["Te", "1f", 0, 0.5, 0.5], ["Te", "1g", 0.5, 0, 0.5]], "relaxed_in": "r²SCAN+rVV10", "starting_structure": "a calculated one from the Alexandria database"}, "ground_state": {"method": "r²SCAN+rVV10", "program": "dft", "energy_above_hull_meV_per_atom": 74, "magnetic_order": "none"}, "notes_on_the_results": {"notes": ["The plasma frequency is 2.91 eV along [101], 2.74 along b and 2.22 along [10−1], with a root mean square of 2.64. On their own k-mesh, these sums have 0.56 states per eV and atom at the Fermi level.", "The resistivity times λ is 22.1 × 10⁻¹⁶ Ω m² along [101], 25.1 along b and 35.7 along [10−1], with a harmonic mean of 26.5."]}, "run_times": {"this_property": ["r²SCAN+rVV10 single point with band energies, 7 runs (8 atoms, 240 k-points): from 9 s (bands at 320 k-points) to 51 s (bands at 2,006 k-points) on 16 vCPUs (AMD EPYC), summing to 2.0 min.", "BoltzTraP2, band interpolation and Boltzmann transport, 4 runs (8 atoms, 3 bands): from 3 s (275 irreducible k-points) to 17 s (2,006 irreducible k-points) on 4 vCPUs (Intel Xeon), summing to 28 s.", "Together these used 35 vCPU-minutes."]}}